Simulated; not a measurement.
{"formula": "InNpI4", "space_group": "C2/c", "property": "magnetic ground state among collinear orders", "method": {"name": "r²SCAN+rVV10", "program": "dft", "known_error": "On compounds of Ce, Yb and the actinides in our tests, it told rightly whether a magnet has a net moment or is an antiferromagnet in 29 of 41, and gave moments to 30 of 43 that have no magnetic order."}, "notes": ["The moments are spins alone, and a site's is that within a sphere whose radius is about 0.4 of its atom's shortest bond.", "The values with spin–orbit coupling rest on a further run, with no atom moved and the spins started along c. All the others leave it out. A small change in an actinide's spin doesn't show that the coupling matters little.", "A partly filled 5f shell has several states in r²SCAN, and a calculation can end in one that is up to 0.1 eV per atom above the lowest, with another gap and another ranking of the magnetic orders.", "The moments on neptunium are the spins alone, without the orbital moment, which opposes the spin and is usually as large or larger. The real moments on neptunium, and their order, may be quite different, or they may vanish.", "r²SCAN puts the filled 5f levels of neptunium too high and the empty ones too low, so the real gap may be much wider than r²SCAN's, as it was by 1.5 to 2 eV in our tests of three dioxides.", "With spin–orbit coupling a gap in r²SCAN+rVV10 is usually too narrow, so it needn't be nearer the real one than the gap without."], "caution": "Some of these results are doubtful; see the notes after them.", "values": {"magnetic_order": "ferromagnetic", "kind_of_order_is_decided_in_this_method": false, "net_moment_μB_per_formula_unit": 4.0, "magnetisation_T": 0.18, "site_moments_μB": {"Np": 3.84}, "with_spin_orbit": {"sizes_of_spin_moments_μB": {"Np": 3.71}, "net_spin_moment_μB_per_formula_unit": 3.89}, "without_it_on_the_same_k_points": {"sizes_of_spin_moments_μB": {"Np": 3.84}, "net_spin_moment_μB_per_formula_unit": 4.0}, "list_of_orders": [{"order": "spins opposed in none of the Np–Np pairs at 4.58 Å, all at 7.31 Å and all at 8.58 Å", "energy_meV_per_magnetic_atom": -1.0}, {"order": "spins opposed in none of the Np–Np pairs at 4.58 Å, half at 7.31 Å and half at 8.58 Å", "energy_meV_per_magnetic_atom": -0.6}, {"order": "spins opposed in none of the Np–Np pairs at 4.58 Å, all at 7.31 Å and none at 8.58 Å", "energy_meV_per_magnetic_atom": -0.5}, {"order": "spins opposed in none of the Np–Np pairs at 4.58 Å, none at 7.31 Å and all at 8.58 Å", "energy_meV_per_magnetic_atom": -0.3}, {"order": "parallel spins", "energy_meV_per_magnetic_atom": 0}, {"order": "spins opposed in all of the Np–Np pairs at 4.58 Å, half at 7.31 Å and all at 8.58 Å", "energy_meV_per_magnetic_atom": 1.7}]}, "structure": {"cell": {"a": 19.533, "b": 4.578, "c": 13.877, "beta": 121.09}, "sites": [["In", "4e", 0, 0.2417, 0.25], ["Np", "4c", 0.25, 0.25, 0], ["I", "8f", 0.0811, 0.2595, 0.9645], ["I", "8f", 0.1968, 0.2497, 0.3193]], "relaxed_in": "r²SCAN+rVV10", "starting_structure": "a calculated one from the Alexandria database"}, "ground_state": {"method": "r²SCAN+rVV10", "program": "dft", "energy_above_hull_meV_per_atom": 65}, "notes_on_the_results": {"notes": ["By their coarse meshes of k-points, the list's energies can be several meV off.", "The magnetic order is undecided, since the lowest states are too close to rank with confidence. One of them has opposed spins and no net moment, and the values are for another.", "No state is clearly lower than this one, of those found from 13 collinear starts. The list's distances and energies, per Np, are from rougher runs with fewer k-points, on the structure relaxed from parallel spins. With the full k-points, and relaxed only where that promised a gain, the best other state lies 0.1 meV per Np lower. That is so slight that parallel spins are shown by convention. The gap depends on the order: in r²SCAN+rVV10 and on the same k-points, another state, with opposed spins and no net moment, has a gap that is 0.14 eV wider. The list leaves out further states, from +1.7 up."]}}